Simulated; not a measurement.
{"formula": "AgNiF3", "space_group": "Pnma", "property": "band gap and magnetic moments under pressure", "method": {"name": "r²SCAN+U (U = 2.4 eV on Ni), from cells of slightly less and more volume with the shape and atoms relaxed, at 0 K", "program": "dft", "known_error": "In our tests of r²SCAN on nine mostly stiff crystals without moments, the gap's dE/d ln V was on average 1.0 eV from the measured one and its dE/dP 7 meV per GPa, though a soft crystal's error per GPa can be many times that, and those tests say nothing of a magnet's slopes."}, "notes": ["The remaining notes are on the crystal's structure and ground state.", "In our tests on five chlorides and bromides, the gap in r²SCAN with a U was up to 1.5 eV too narrow. We have tested no fluoride, whose gap may be several eV too narrow.", "r²SCAN+U can choose the wrong magnetic order, or give one to a crystal that really has none."], "caution": "Some of these results are doubtful; see the notes after them.", "structure": {"cell": {"a": 5.564, "b": 7.849, "c": 5.566}, "sites": [["Ag", "4c", 0.0311, 0.25, 0.4935], ["Ni", "4a", 0, 0, 0], ["F", "4c", 0.4879, 0.25, 0.5759], ["F", "8d", 0.214, 0.5391, 0.7138]], "relaxed_in": "r²SCAN+U (U = 2.4 eV on Ni)", "starting_structure": "a calculated one from the Alexandria database"}, "values": {"gap_slope_with_pressure_meV_per_GPa": 2.8, "gap_slope_with_log_volume_eV": -0.29, "least_direct_gap_slope_with_log_volume_eV": -0.29, "log_moment_slope_with_log_volume": 0.05, "hydrostatic_bulk_modulus_GPa": 103}, "ground_state": {"method": "r²SCAN+U", "program": "dft", "energy_above_hull_meV_per_atom": 0, "band_gap_eV": 2.4, "magnetic_order": "antiferromagnetic"}, "notes_on_the_results": {"notes": ["With 2% less and more volume (steps of 0.02 in ln V), and the shape and atoms relaxed, in the same magnetic order, the pressure changes by +2.16 and −1.97 GPa, which is a bulk modulus of 103 GPa. Each 1% of volume changes a by 0.41%, b by 0.33% and c by 0.26%.", "The r²SCAN+U gap changes by +7 meV when squeezed and by −5 meV when stretched, so dE/d ln V is −0.29 eV and dE/dP is 2.8 meV per GPa.", "The gap stays direct, so the least direct gap has nearly the same slope.", "The integral of the spin density's size, which is 0.38 μB per atom, changes by −0.10% when squeezed and by +0.10% when stretched, so d ln m/d ln V is 0.05.", "A slope of under 1 eV in the volume is within the method's error, so even its sign is unsure."]}, "run_times": {"this_property": ["r²SCAN+U relaxation in a fixed cell, 8 runs (20 atoms, 150 k-points, spin-polarised): from 33 s (3 steps) to 2.8 min (5 steps) on 16 vCPUs, summing to 12 min.", "r²SCAN+U single point with band energies, 3 runs (20 atoms, 150 k-points, spin-polarised): from 14 s (bands at 59 k-points) to 38 s (bands at 50 k-points) on 16 vCPUs, summing to 72 s.", "Together these used 3.4 vCPU-hours."]}}